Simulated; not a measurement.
{"material": "amorphous SiO₂/largely crystalline HfO₂ with an oxide layer of 75% Sc and 25% Be", "family": "dipole layers between amorphous silica and largely crystalline hafnia", "design": {"dopant": "Be", "codopant": "Sc", "share": 75}, "added_cations_1e14_per_cm2": {"Be": 1.81, "Sc": 5.44}, "method": "Learned potentials made this structure. NEP89 quenched the two films, and PET-MAD relaxed them, and then, with every mass set to 25 u, melted the middle of the stack at 5000 K, held it at 3200 K for 4.5 ps, cooled it to 1400 K in 9 ps and then to 100 K, and relaxed it. r²SCAN at 500 eV (PAW, Γ point, dipole correction) then relaxed it for up to 12 steps, towards 0.12 eV/Å. Atoms tagged 0 stayed where the potentials put them, and those tagged 2 moved as one body. The undoped stacks' and crystalline oxides' values were calculated beforehand in the DFT code, with the same PAW files. A threshold shift is the vacuum step of a blank, which is the same stack with a layer of HfO₂, less this stack's.", "check_against_measurements": "This method missed its check: for six elements, differences between mean shifts were 0.32 V off, where 0.25 was allowed and predicting no change gives 0.44. That supports a large change's direction, and not its size. The other quantities are unchecked. No measured shift was compared for Be. Measured with Sc alone, in other stacks: −0.05 V for a whole film of its oxide, with fixed charge taken out (Adachi et al., ECS Transactions 11(4), 157, 2007).", "limits": "There is no silicon channel, gate metal or fixed charge, and the layer was put at the interface by hand. The potentials have no explicit long-range electrostatics. PET-MAD's energies favour large dipoles more than r²SCAN's do, so it probably exaggerates differences between layers. The slab's free faces can set its gap. The melt's height is fixed by an assumed volume for each oxide, which the added thickness mostly repeats.", "note": "This is one small glass. Its step scatters from glass to glass by 0.6 to 1.2 V, depending on the layer, so only the mean of many is a prediction. A state's shares are as the DFT code divides it among the atoms, and another division would give other shares.", "zero_of_the_shifts": "The blank only adds HfO₂ to HfO₂, which should shift nothing, yet its vacuum step lies 0.26 ± 0.05 V from that of the stack with no layer, for an unknown cause. So the zero of these shifts is unsure by about that much, and those from the blank were mostly more negative than the measured ones. This layer's mean shift is negative from the blank and positive from the stack with no layer, so the calculation doesn't show which way it moves a threshold.", "threshold_shift_of_all_cells_V": {"mean": -0.103, "standard_error": 0.061, "cells": 128, "mean_from_the_stack_with_no_layer": 0.162}, "r2SCAN": {"vacuum_step_hafnia_less_silica_eV": -2.289, "slab_gap_eV": 3.736, "highest_filled_state_shares": {"Si": 0.03, "O": 0.95, "Hf": 0.0, "Sc": 0.0, "Be": 0.02}, "lowest_empty_state_shares": {"Si": 0.01, "O": 0.36, "Hf": 0.4, "Sc": 0.23, "Be": 0.01}, "threshold_shift_V": 0.893, "largest_force_left_eV_per_angstrom": 0.073, "dopants": {"Be": {"effective_coordination_number": 2.87, "oxygen_bond_angstrom": 1.533, "share_of_its_oxygens_on_Si": 0.83, "share_of_its_oxygens_on_Hf": 0.0}, "Sc": {"effective_coordination_number": 5.0, "oxygen_bond_angstrom": 2.07, "share_of_its_oxygens_on_Si": 0.36, "share_of_its_oxygens_on_Hf": 0.68}}, "Si_O_Si_bridges": 41, "oxygens_on_one_Si": 14, "O_O_bonds": 0}, "structure_from_the_learned_potentials": {"cell_angstrom": [10.5, 10.5, 28.0], "elements": "Si O O Si O O O O O O O O O O Si O O O O Si O Si O Si O O O Si O O Si O Si Si O O O O O Si O O Si Si Si Si Si O O O O O O Si Si O O O Si Si Si Si O O O O O O Si Si O O O O Hf O O Hf Hf O O Hf O O O O O Hf Hf O O Hf Hf O O Hf O O O O O Hf O O O Hf Hf Hf O O Hf O O O Hf O O O O O O O O Hf O Hf Hf Hf Hf O O O O O O O O Hf Hf Hf Hf O O O O O O Sc O O Be O Sc O Sc Sc Sc O O O Be Sc O", "tags": "1001111100110100100000001010110110011001000101000001100100111100111110012212212222211111122211212111212122211212122211221122112121112212122211111111111111111111111", "positions_angstrom": [[5.69, 4.561, 9.527], [6.033, 1.217, 6.174], [3.886, 8.082, 8.49], [7.9, 4.902, 14.813], [1.643, 8.114, 12.471], [10.405, 6.494, 11.944], [10.024, 0.967, 9.6], [6.205, 2.973, 9.489], [4.447, 2.524, 7.9], [1.002, 2.716, 5.137], [2.747, 10.122, 11.385], [8.341, 2.536, 11.185], [8.086, 0.843, 7.86], [1.61, 7.608, 9.738], [3.244, 1.565, 8.43], [6.092, 9.52, 7.706], [2.033, 4.782, 11.576], [9.304, 9.105, 7.909], [6.905, 5.936, 5.902], [1.547, 9.244, 5.741], [5.449, 5.414, 8.153], [9.769, 4.477, 8.37], [0.288, 3.91, 7.269], [2.596, 6.413, 5.864], [9.596, 0.524, 12.135], [10.462, 9.365, 5.462], [8.087, 9.921, 10.198], [6.982, 0.121, 6.876], [4.338, 5.883, 12.724], [3.592, 3.37, 12.788], [2.14, 1.703, 5.752], [7.129, 4.968, 10.279], [3.625, 4.743, 11.854], [4.805, 9.402, 8.677], [7.857, 9.764, 5.808], [8.753, 3.3, 8.813], [8.877, 5.025, 13.503], [8.753, 5.523, 7.679], [1.642, 5.239, 5.266], [4.037, 0.48, 10.928], [5.622, 3.816, 6.001], [9.032, 7.354, 5.845], [8.516, 5.862, 6.115], [9.779, 1.736, 11.058], [4.952, 2.414, 6.35], [2.599, 9.351, 12.804], [9.152, 8.893, 6.273], [4.192, 6.049, 5.844], [2.104, 0.169, 5.2], [2.278, 7.878, 5.159], [9.487, 4.816, 5.254], [3.306, 1.699, 10.057], [0.926, 5.092, 14.012], [5.515, 5.344, 6.517], [2.284, 7.912, 8.241], [5.074, 9.904, 10.218], [2.138, 6.531, 7.419], [2.01, 1.713, 7.388], [8.948, 10.417, 8.892], [0.769, 7.672, 11.162], [10.199, 5.993, 13.494], [7.691, 3.417, 10.005], [3.814, 0.082, 8.268], [1.738, 9.137, 7.344], [0.12, 4.91, 9.64], [2.266, 10.469, 13.926], [4.368, 4.666, 10.421], [4.822, 1.024, 12.252], [8.992, 9.596, 11.541], [0.465, 4.179, 5.679], [3.65, 2.209, 5.402], [8.317, 8.791, 12.716], [7.288, 10.078, 22.797], [2.04, 3.067, 22.814], [5.039, 10.196, 17.575], [2.04, 10.071, 22.802], [4.483, 6.564, 22.863], [1.977, 8.277, 18.751], [5.912, 3.067, 21.322], [9.727, 3.071, 22.86], [7.287, 3.074, 22.79], [0.667, 10.072, 21.33], [9.729, 6.574, 22.854], [8.826, 5.036, 16.198], [6.289, 8.809, 14.514], [8.67, 8.27, 16.801], [0.835, 4.961, 17.113], [2.143, 4.992, 18.688], [7.581, 4.841, 18.745], [2.04, 6.574, 22.812], [4.483, 3.062, 22.858], [0.669, 3.073, 21.339], [0.464, 2.991, 16.52], [4.641, 1.716, 14.66], [10.052, 4.822, 21.045], [2.212, 1.102, 18.738], [2.076, 8.319, 20.85], [0.853, 10.1, 19.182], [6.26, 10.163, 19.24], [1.196, 0.927, 16.928], [7.324, 8.321, 20.845], [9.978, 6.591, 16.868], [10.051, 8.323, 21.039], [0.842, 6.593, 19.228], [2.079, 4.824, 20.857], [8.582, 8.322, 22.427], [3.332, 1.314, 22.435], [7.734, 1.481, 18.774], [3.389, 9.794, 18.681], [7.326, 4.829, 20.841], [9.94, 9.997, 17.097], [4.483, 10.064, 22.861], [8.684, 10.064, 18.636], [9.729, 10.072, 22.853], [8.579, 1.322, 22.424], [7.323, 1.322, 20.839], [9.263, 1.644, 17.152], [6.243, 6.544, 19.242], [10.051, 1.325, 21.04], [4.796, 1.315, 21.039], [0.749, 8.349, 17.115], [8.733, 6.499, 18.523], [4.801, 4.818, 21.048], [3.332, 8.314, 22.436], [6.123, 2.946, 19.148], [7.454, 8.258, 18.65], [8.579, 4.822, 22.427], [5.126, 7.062, 14.115], [5.914, 10.068, 21.328], [8.701, 3.23, 18.957], [1.362, 2.988, 18.859], [4.221, 6.634, 15.695], [2.076, 1.327, 20.851], [4.8, 8.316, 21.045], [9.918, 2.638, 14.873], [7.289, 6.573, 22.806], [9.907, 7.098, 14.717], [0.67, 6.572, 21.336], [5.918, 6.568, 21.333], [3.335, 4.815, 22.441], [8.262, 1.746, 15.42], [5.894, 8.339, 17.423], [4.158, 9.939, 15.835], [3.79, 4.399, 17.801], [7.225, 3.41, 14.866], [3.276, 6.797, 18.536], [0.444, 2.812, 11.482], [5.058, 10.236, 14.061], [8.905, 10.321, 15.286], [1.991, 2.844, 15.277], [0.85, 4.237, 10.744], [3.821, 1.537, 17.555], [8.214, 8.405, 14.627], [6.318, 4.789, 17.209], [5.215, 3.103, 17.316], [1.484, 3.42, 13.32], [2.877, 1.019, 15.52], [6.958, 6.24, 14.654], [6.612, 1.296, 17.0], [4.044, 8.702, 13.236], [4.458, 2.204, 13.228], [4.928, 6.318, 17.48], [10.219, 8.829, 10.822]]}, "structure_after_r2SCAN": {"cell_angstrom": [10.5, 10.5, 28.0], "elements": "Si O O Si O O O O O O O O O O Si O O O O Si O Si O Si O O O Si O O Si O Si Si O O O O O Si O O Si Si Si Si Si O O O O O O Si Si O O O Si Si Si Si O O O O O O Si Si O O O O Hf O O Hf Hf O O Hf O O O O O Hf Hf O O Hf Hf O O Hf O O O O O Hf O O O Hf Hf Hf O O Hf O O O Hf O O O O O O O O Hf O Hf Hf Hf Hf O O O O O O O O Hf Hf Hf Hf O O O O O O Sc O O Be O Sc O Sc Sc Sc O O O Be Sc O", "tags": "1001111100110100100000001010110110011001000101000001100100111100111110012212212222211111122211212111212122211212122211221122112121112212122211111111111111111111111", "positions_angstrom": [[5.68, 4.495, 9.479], [6.033, 1.217, 6.174], [3.886, 8.082, 8.49], [7.844, 4.768, 14.665], [1.621, 8.063, 12.394], [10.373, 6.437, 11.855], [10.011, 0.923, 9.601], [6.238, 2.925, 9.404], [4.447, 2.524, 7.9], [1.002, 2.716, 5.137], [2.741, 10.057, 11.201], [8.288, 2.48, 11.178], [8.086, 0.843, 7.86], [1.598, 7.575, 9.708], [3.244, 1.565, 8.43], [6.092, 9.52, 7.706], [2.015, 4.687, 11.502], [9.304, 9.105, 7.909], [6.905, 5.936, 5.902], [1.547, 9.244, 5.741], [5.449, 5.414, 8.153], [9.769, 4.477, 8.37], [0.288, 3.91, 7.269], [2.596, 6.413, 5.864], [9.502, 0.465, 12.122], [10.462, 9.365, 5.462], [8.049, 9.891, 10.156], [6.982, 0.121, 6.876], [4.326, 5.876, 12.502], [3.612, 3.364, 12.766], [2.14, 1.703, 5.752], [7.081, 4.912, 10.295], [3.605, 4.666, 11.748], [4.805, 9.402, 8.677], [7.857, 9.764, 5.808], [8.785, 3.288, 8.838], [8.834, 4.913, 13.366], [8.753, 5.523, 7.679], [1.642, 5.239, 5.266], [4.029, 0.475, 10.86], [5.622, 3.816, 6.001], [9.032, 7.354, 5.845], [8.516, 5.862, 6.115], [9.722, 1.681, 11.042], [4.952, 2.414, 6.35], [2.592, 9.303, 12.623], [9.152, 8.893, 6.273], [4.192, 6.049, 5.844], [2.104, 0.169, 5.2], [2.278, 7.878, 5.159], [9.487, 4.816, 5.254], [3.294, 1.721, 10.05], [0.88, 4.988, 13.898], [5.515, 5.344, 6.517], [2.284, 7.912, 8.241], [5.115, 9.924, 10.201], [2.138, 6.531, 7.419], [2.01, 1.713, 7.388], [8.931, 10.4, 8.874], [0.73, 7.622, 11.097], [10.154, 5.879, 13.374], [7.685, 3.388, 9.992], [3.814, 0.082, 8.268], [1.738, 9.137, 7.344], [0.116, 4.922, 9.63], [2.244, 10.473, 13.684], [4.326, 4.512, 10.319], [4.773, 1.02, 12.21], [8.953, 9.527, 11.474], [0.465, 4.179, 5.679], [3.65, 2.209, 5.402], [8.276, 8.644, 12.583], [7.254, 9.895, 22.446], [2.006, 2.884, 22.463], [5.026, 10.024, 17.267], [2.007, 9.888, 22.451], [4.45, 6.381, 22.512], [1.994, 8.097, 18.41], [5.879, 2.884, 20.972], [9.694, 2.888, 22.509], [7.254, 2.891, 22.439], [0.634, 9.889, 20.98], [9.696, 6.391, 22.503], [8.764, 4.875, 16.066], [6.275, 8.764, 14.348], [8.66, 8.114, 16.614], [0.818, 4.796, 16.837], [2.169, 4.801, 18.347], [7.524, 4.646, 18.366], [2.006, 6.391, 22.462], [4.45, 2.878, 22.507], [0.636, 2.89, 20.988], [0.393, 2.847, 16.324], [4.652, 1.728, 14.644], [10.019, 4.638, 20.694], [2.204, 0.919, 18.43], [2.042, 8.136, 20.5], [0.824, 9.905, 18.852], [6.217, 9.986, 18.921], [1.163, 0.757, 16.661], [7.291, 8.138, 20.495], [9.994, 6.434, 16.737], [10.017, 8.14, 20.688], [0.798, 6.426, 18.846], [2.046, 4.641, 20.507], [8.549, 8.139, 22.077], [3.298, 1.131, 22.085], [7.688, 1.343, 18.43], [3.371, 9.617, 18.373], [7.292, 4.646, 20.49], [9.934, 9.835, 16.873], [4.449, 9.881, 22.51], [8.644, 9.926, 18.378], [9.695, 9.889, 22.502], [8.545, 1.139, 22.074], [7.289, 1.139, 20.488], [9.227, 1.476, 16.845], [6.185, 6.342, 18.892], [10.018, 1.142, 20.69], [4.763, 1.132, 20.688], [0.748, 8.193, 16.809], [8.684, 6.333, 18.32], [4.768, 4.635, 20.697], [3.298, 8.131, 22.085], [6.114, 2.779, 18.751], [7.416, 8.09, 18.341], [8.546, 4.638, 22.077], [5.112, 7.024, 13.892], [5.88, 9.884, 20.977], [8.698, 3.075, 18.621], [1.333, 2.809, 18.541], [4.133, 6.576, 15.412], [2.042, 1.143, 20.5], [4.766, 8.132, 20.694], [9.936, 2.492, 14.598], [7.256, 6.39, 22.456], [9.86, 6.952, 14.602], [0.637, 6.389, 20.985], [5.885, 6.385, 20.982], [3.301, 4.632, 22.09], [8.304, 1.552, 15.073], [5.864, 8.169, 17.107], [4.062, 9.804, 15.568], [3.762, 4.196, 17.392], [7.21, 3.248, 14.664], [3.272, 6.591, 18.264], [0.394, 2.754, 11.43], [5.061, 10.194, 13.9], [8.951, 10.128, 15.055], [1.965, 2.746, 15.144], [0.817, 4.176, 10.698], [3.818, 1.376, 17.308], [8.183, 8.249, 14.482], [6.254, 4.603, 16.825], [5.185, 2.89, 16.74], [1.466, 3.329, 13.217], [2.81, 0.912, 15.319], [6.894, 6.11, 14.497], [6.596, 1.066, 16.641], [4.054, 8.683, 13.031], [4.468, 2.205, 13.2], [4.893, 6.119, 17.147], [10.21, 8.81, 10.768]]}, "run_times": ["melt and quench of 2 cells with the learned potential PET-MAD, 64 runs (163 atoms): 2,626 to 5,977 s each on 4 vCPUs (AMD EPYC, Intel Xeon).", "r²SCAN relaxation, 128 runs (163 atoms): 97 to 1,027 s each on 16 vCPUs (AMD EPYC, Intel Xeon).", "HSE06 single point, 4 runs (163 atoms): 608 to 987 s each on 16 vCPUs (AMD EPYC, Intel Xeon)."]}